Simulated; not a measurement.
{"formula": "CuSc6S4", "space_group": "Cmcm", "property": "band gap", "method": {"name": "HSE06, without phonons or spin–orbit coupling", "program": "dft", "known_error": "In our tests HSE06 closed several narrow gaps, of up to 0.3 eV, and an optical one of 0.75 eV. A zero can also be false where the real crystal has a lower symmetry."}, "notes": ["The calculation keeps the crystal's symmetry, so it could miss a gap that needs orbitals or charges to order, or atoms to pair."], "structure": {"cell": {"a": 3.641, "b": 11.992, "c": 18.711}, "sites": [["Cu", "4c", 0, 0.1625, 0.25], ["Sc", "4a", 0, 0, 0], ["Sc", "4c", 0, 0.8289, 0.25], ["Sc", "8f", 0, 0.2741, 0.0885], ["Sc", "8f", 0, 0.4486, 0.6653], ["S", "8f", 0, 0.0872, 0.6248], ["S", "8f", 0, 0.3602, 0.5403]], "relaxed_in": "r²SCAN", "starting_structure": "a calculated one from the Alexandria database"}, "values": {"band_gap_eV": 0.0}, "ground_state": {"method": "r²SCAN", "program": "dft", "energy_above_hull_meV_per_atom": 0, "band_gap_eV": 0.0, "magnetic_order": "none"}, "run_times": {"this_property": ["HSE06 single point with band energies (22 atoms, 54 k-points, bands at 13 k-points): 63 s on 32 vCPUs (Intel Xeon).", "HSE06 single point (22 atoms, 54 k-points): 49 s on 32 vCPUs (Intel Xeon).", "Together these used 60 vCPU-minutes."]}}